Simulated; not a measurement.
{"formula": "Pd13Si2", "space_group": "P-1", "property": "Bader charges", "method": {"name": "r²SCAN, with Bader's analysis of the density", "program": "our DFT code", "known_error": "In our tests on over 100 crystals, our DFT code's and VASP's mean charges of an element differed by 0.01 e in the median, and by about 0.3 e at most, in perchlorates, where our DFT code's match a calculation with all the electrons."}, "notes": ["Sites are numbered by element in the order of the structure's list, and are given only where an element's atoms differ by 0.05 e or more.", "A Bader charge is not an oxidation state: in a salt it's usually smaller, and in an alloy it also counts how the atoms share the space.", "Our own script averages the atoms' charges, and gives any maximum of the density on a bond between two like atoms of a non-metal or metalloid to those atoms.", "Electrons between the atoms, as in an electride, count as an atom's unless the density has a maximum there."], "values": {"mean_charges_e": {"Pd": -0.18, "Si": 1.19}, "charges_of_unlike_sites_e": {"Pd1": -0.04, "Pd2": -0.24, "Pd3": -0.13, "Pd4": -0.06, "Pd5": -0.27, "Pd6": -0.25, "Pd7": -0.22}, "mean_basin_volumes_Å3": {"Pd": 15.5, "Si": 9.3}}, "structure": {"cell": {"a": 5.011, "b": 6.467, "c": 7.448, "alpha": 68.97, "beta": 79.75, "gamma": 81.07}, "sites": [["Pd", "1a", 0, 0, 0], ["Pd", "2i", 0.0469, 0.4291, 0.698], ["Pd", "2i", 0.2324, 0.1763, 0.2182], ["Pd", "2i", 0.2489, 0.5978, 0.9467], ["Pd", "2i", 0.2483, 0.0018, 0.6319], ["Pd", "2i", 0.456, 0.3814, 0.3972], ["Pd", "2i", 0.487, 0.7998, 0.1461], ["Si", "2i", 0.1761, 0.7834, 0.4293]], "relaxed_in": "r²SCAN", "starting_structure": "a calculated one from the Alexandria database"}, "ground_state": {"method": "r²SCAN", "program": "our DFT code", "energy_above_hull_meV_per_atom": 33, "magnetic_order": "none"}, "run_times": {"this_property": ["Our DFT code, r²SCAN single point with Bader charges (15 atoms, 420 k-points): 46 s on 16 vCPUs (AMD EPYC)."]}}